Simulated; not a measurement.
{"formula": "KSrTaS4", "space_group": "P2_1/m", "property": "Bader charges", "method": {"name": "r²SCAN+rVV10, with Bader's analysis of the density", "program": "our DFT code", "known_error": "In our tests on over 100 crystals, our DFT code's and VASP's mean charges of an element differed by 0.01 e in the median, and by about 0.3 e at most, in perchlorates, where our DFT code's match a calculation with all the electrons."}, "notes": ["A Bader charge is not an oxidation state: in a salt it's usually smaller, and in an alloy it also counts how the atoms share the space.", "Our own script averages the atoms' charges, and gives any maximum of the density on a bond between two like atoms of a non-metal or metalloid to those atoms.", "The values leave out spin–orbit coupling.", "The remaining notes are on the crystal's structure and ground state.", "The gap in r²SCAN+rVV10 is typically 20 to 30% too narrow, by our tests."], "values": {"mean_charges_e": {"K": 0.85, "Sr": 1.56, "Ta": 2.04, "S": -1.11}, "mean_basin_volumes_Å3": {"K": 21.7, "Sr": 19.2, "Ta": 14.2, "S": 35.2}}, "structure": {"cell": {"a": 6.968, "b": 6.84, "c": 8.629, "beta": 107.63}, "sites": [["K", "2e", 0.2228, 0.25, 0.4331], ["Sr", "2e", 0.2708, 0.25, 0.9463], ["Ta", "2e", 0.7162, 0.25, 0.8072], ["S", "2e", 0.9049, 0.25, 0.0721], ["S", "2e", 0.9152, 0.25, 0.6425], ["S", "4f", 0.4983, 0.008, 0.2384]], "relaxed_in": "r²SCAN+rVV10", "starting_structure": "a calculated one from the Alexandria database"}, "ground_state": {"method": "r²SCAN+rVV10", "program": "our DFT code", "energy_above_hull_meV_per_atom": 0, "magnetic_order": "none"}, "run_times": {"this_property": ["Our DFT code, r²SCAN+rVV10 single point with Bader charges (14 atoms, 96 k-points): 10 s on 16 vCPUs (AMD EPYC)."]}}